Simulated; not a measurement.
{"formula": "C13H8N2O5", "space_group": "Fdd2", "property": "Bader charges", "method": {"name": "r²SCAN+rVV10, with Bader's analysis of the density", "program": "our DFT code", "known_error": "In our tests on over 100 crystals, our DFT code's and VASP's mean charges of an element differed by 0.01 e in the median, and by about 0.3 e at most, in perchlorates, where our DFT code's match a calculation with all the electrons."}, "notes": ["Sites are numbered by element in the order of the structure's list, and are given only where an element's atoms differ by 0.05 e or more.", "A Bader charge is not an oxidation state: in a salt it's usually smaller, and in an alloy it also counts how the atoms share the space.", "Our own script averages the atoms' charges, and gives any maximum of the density on a bond between two like atoms of a non-metal or metalloid to those atoms.", "The remaining notes are on the crystal's structure and ground state.", "In a crystal of molecules, the gap in r²SCAN+rVV10 was typically 35 to 45% narrower than by G₀W₀ in our tests."], "values": {"mean_charges_e": {"C": 0.11, "H": 0.11, "O": -0.63, "N": 0.37}, "charges_of_unlike_sites_e": {"C1": 1.02, "C2": 0.22, "C3": 0.03, "C4": 0.02, "C5": -0.03, "C6": 0.0, "C7": 0.0, "O1": -1.17, "O2": -0.49, "O3": -0.49}, "mean_basin_volumes_Å3": {"C": 10.1, "H": 5.8, "O": 16.8, "N": 7.1}}, "structure": {"cell": {"a": 12.626, "b": 30.097, "c": 6.008}, "sites": [["C", "8a", 0, 0, 0], ["C", "16b", -0.0038, 0.1833, 0.5656], ["C", "16b", 0.0287, 0.1694, 0.3557], ["C", "16b", 0.0471, 0.2167, 0.6827], ["C", "16b", 0.0841, 0.4753, 0.6218], ["C", "16b", 0.118, 0.4881, 0.8337], ["C", "16b", 0.1144, 0.1906, 0.26], ["H", "16b", -0.0116, 0.1425, 0.2713], ["H", "16b", 0.0204, 0.2258, 0.8472], ["H", "16b", 0.0806, 0.0154, 0.4202], ["H", "16b", 0.1079, 0.4307, 0.3467], ["O", "8a", 0, 0, 0.7961], ["O", "16b", 0.1144, 0.3297, 0.365], ["O", "16b", 0.1052, 0.1155, 0.8094], ["N", "16b", 0.0938, 0.3389, 0.1709]], "relaxed_in": "r²SCAN+rVV10", "starting_structure": "a measured one from the Crystallography Open Database"}, "ground_state": {"method": "r²SCAN+rVV10", "program": "our DFT code", "energy_above_hull_meV_per_atom": 473, "magnetic_order": "none"}, "notes_on_the_results": {"notes": ["The basins leave out 3% of the cell, where the density is under 0.001 electrons per bohr³.", "The remaining notes are on the crystal's structure and ground state.", "Its volume ends 6% smaller than in the measured structure from which it began. The calculation leaves out thermal and zero-point expansion."]}, "run_times": {"this_property": ["Our DFT code, r²SCAN+rVV10 single point with Bader charges (56 atoms, 80 k-points): 63 s on 16 vCPUs (Intel Xeon)."]}}